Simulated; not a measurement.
{"formula": "Ag5(PO4)Se", "space_group": "P4/nmm", "property": "point defect", "of": {"defect": "Sm on Ag's site", "site": ["Ag", "2c", 0.25, 0.25, 0.0308]}, "method": {"name": "HSE06 supercell at one k-point, with the atoms held where r²SCAN left them after a search in PBEsol, and corrected for its size, with the 4f electrons of Sm held in the core, as many as Sm³⁺ has", "program": "VASP 6.6.1, with our DFT code for the band gap and the permittivities, and pydefect 0.10.1 for the correction", "known_error": "This sort of defect wasn't checked systematically, but donors' levels deeper than 0.1 eV were 0.3 eV from measured ones on average, and anion vacancies' 0.5 eV; any level at which the 4f shell of Sm gains or loses an electron is missing, and so is any charge that needs one."}, "notes": ["Charges from +2 to 0 were calculated, in a supercell of 66 atoms whose images lie 9.7 Å apart. There, at one mean-value k-point, away from Γ, VASP relaxed eleven defect structures with PBEsol, and then, with r²SCAN, the best at each charge that the defect held. A relaxation stops, often at its first step in the second functional, once it is predicted to gain under 4 meV more in the first or 8 meV in the second, and that gain is counted. One that runs out of steps may have up to 50 meV left. The size correction (after Kumagai and Oba) uses a static permittivity of 10.4 to 15.1 by axis. Of two sites it is on the one that is lowest at a charge of +2, by 1.52 eV in PBEsol. Its other charges were started only there, and on another site its levels may differ.", "Only the nearest neighbours are listed, so longer bonds may be left out.", "A shallow level's depth isn't the hybrid's own, since the model takes its mass and permittivity from the study in r²SCAN.", "The remaining notes are on the crystal's structure and ground state.", "r²SCAN puts Cu's and Ag's filled d levels too high, so such a compound's gap is typically 0.8 to 1.5 eV too narrow, and can close."], "caution": "Some of these results are doubtful; see the notes after them.", "values": {"host_band_gap_eV": 1.35, "stable_charges": [2, 1, 0], "further_charges_may_be_stable": true, "transition_levels": [{"charges": "+2/+1", "above_valence_band_eV": 1.26, "below_conduction_band_eV": 0.09, "kind": "shallow donor"}, {"charges": "+1/0", "above_valence_band_eV": 1.33, "below_conduction_band_eV": 0.02, "kind": "shallow donor"}]}, "structure": {"origin_choice": 2, "cell": {"a": 6.872, "c": 7.29}, "sites": [["Ag", "2c", 0.25, 0.25, 0.0308], ["Ag", "8j", 0.032, 0.032, 0.3053], ["P", "2a", 0.75, 0.25, 0], ["O", "8i", 0.25, 0.5656, 0.8775], ["Se", "2c", 0.25, 0.25, 0.5082]], "relaxed_in": "r²SCAN", "starting_structure": "a calculated one from the Materials Project"}, "ground_state": {"method": "r²SCAN", "program": "our DFT code", "energy_above_hull_meV_per_atom": 0, "magnetic_order": "none"}, "notes_on_the_results": {"notes": ["VASP then ran HSE06 on two of the defect's structures and on the perfect cell, with the atoms held. Those are the states that were stable in r²SCAN or might become so, and the hybrid hasn't tested any other charge. The valence-band top is the perfect cell's highest level, moved by r²SCAN's step from its k-point to the true top, and the gap of 1.4 eV is HSE06's by our DFT code.", "As the Fermi level rises through the gap, the defect's charge goes from +2 to +1, then 0. (+2/+1) is shallow: no deeper state of its electron was found, and a hydrogen-like model with a calculated band mass of 0.29 free-electron masses binds it by roughly 0.09 eV. (+1/0) is shallow: no deeper state of its electron was found, and a hydrogen-like model with a calculated band mass of 0.29 free-electron masses binds it by roughly 0.023 eV. No negative state was found to be stable in the gap.", "Counting from the valence-band top, the study from r²SCAN's energies, in the same gap, has (+2/+1) shallow, about 0.09 eV from the conduction-band bottom by a hydrogen-like model; (+1/0) shallow, about 0.023 eV from the conduction-band bottom by a hydrogen-like model.", "At a charge of +2, it has 4 O at 2.29 Å, where Ag had 4 O at 2.44 Å and 4 Ag at 2.91 Å (of which 4 Ag are now 3.27 Å away).", "In HSE06 some of the charge is in a band at a charge of +1, so that state is left out.", "The 4f electrons of Sm are held in the core, so any band edge, level or trapping that they would bring is left out. No run was made at a negative charge, since the search stops where PBEsol shows no level of the defect's own for more electrons, so such a state isn't ruled out.", "These further numbers aren't settled. A state at a charge of +1 isn't counted, since some of the charge is in a band. If it is counted, then by HSE06's own states, at +2 and +1, (+2/+1) lies 0.17 eV inside the conduction band. The energy of so spread an electron depends on the cell. At its one k-point, the perfect crystal's lowest empty level lies 0.67 eV above the conduction-band bottom, and the electron gains up to 0.13 eV by exchange with itself."]}, "run_times": {"this_property": ["Our DFT code, r²SCAN single point (22 atoms, 36 k-points): 24 s on 4 vCPUs (Intel Xeon).", "Our DFT code, HSE06 single point with band energies (22 atoms, 54 k-points, bands at 1 k-point): 3.4 min on 16 vCPUs (Intel Xeon).", "Our DFT code, r²SCAN single point with band energies (22 atoms, 54 k-points, bands at 4 k-points): 37 s on 4 vCPUs (Intel Xeon).", "Our DFT code, r²SCAN DFPT Γ-point phonons, permittivity and Born charges with their ground state (22 atoms, 5×5×5 k-mesh, 8×8×8 k-mesh for the density and further k-points of its own for the field's response): 18 s on one H100 GPU.", "pydefect, finite-size charge corrections, 9 runs: 2 to 3 s each on 4 vCPUs, summing to 20 s.", "Its runs, timed or not, include those on the perfect crystal, and the semilocal search for the defect's structures."]}}